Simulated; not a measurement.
{"formula": "Ni6Cu2N", "space_group": "Fm-3m", "property": "relaxed structure and formation energy", "method": {"name": "r²SCAN", "program": "dft", "known_error": "On alloys and other crystals with few anions or none in our tests, it missed measured formation enthalpies by 0.05 eV per atom and volumes by 1.5% on average. Its competing phases and elements may have used any of our builds. Put on one zero, their energies agreed within 0.13 meV per atom in nine of ten, but about one magnetic run in fifty ended in another state."}, "notes": ["A learned potential took the relaxation's first steps, and DFT finished it. No distortion of lower symmetry was looked for, except any that an order of spins or orbitals brings, so the crystal may be unstable against one.", "The hull is built from a list of measured and predicted phases of these elements, in the same method. Most of those were relaxed by a learned potential and then loosely by DFT, which in a few left the potential's cell as it was.", "In our tests the cohesive energies of 22 transition metals missed by 0.4 eV per atom on average, and a compound carries its elements' errors in proportion.", "The states at the Fermi level are averaged over about 0.1 eV.", "The formation energy is relative to ferromagnetic fcc Ni, fcc Cu and N₂ molecules.", "Our list of phases has no other structure of this formula, so none was compared."], "values": {"formation_energy_eV_per_atom": 0.008, "energy_above_hull_meV_per_atom": 18, "cohesive_energy_eV_per_atom": 4.49, "band_gap_eV": 0.0, "states_at_fermi_level_per_eV_per_atom": 0.68, "unenhanced_sommerfeld_coefficient_mJ_per_K2_per_mol_of_atoms": 1.6, "density_g_per_cm3": 8.89, "volume_Å3_per_atom": 10.24, "magnetic_order": "none", "dimensions_of_bonding": 3, "is_polar": false, "nearest_neighbours_Å": {"Ni–N": 1.84, "Ni–Cu": 2.54}, "neighbours": {"Ni": "1 N at 1.84 Å, 8 Ni (4 at 2.46 and 4 at 2.60 Å) and 4 Cu at 2.54 Å", "Cu": "12 Ni at 2.54 Å [cuboctahedron]", "N": "6 Ni at 1.84 Å [NNi₆ octahedron]"}, "shortest_distances_of_other_pairs_Å": {"Cu–Cu": 3.58}, "lowest_mixture_of_other_formulas": [{"formula": "Ni3CuN", "space_group": "Pm-3m", "share_of_atoms": 0.556, "formation_energy_eV_per_atom": -0.019, "structure_is_from": "the Materials Project"}, {"formula": "Ni", "share_of_atoms": 0.333}, {"formula": "Cu", "share_of_atoms": 0.111}], "energy_above_that_mixture_meV_per_atom": 18}, "structure": {"cell": {"a": 7.17}, "sites": [["Ni", "24e", 0.2569, 0, 0], ["Cu", "8c", 0.25, 0.25, 0.25], ["N", "4a", 0, 0, 0]], "relaxed_in": "r²SCAN", "before_relaxation": {"source": "a calculated one from the Alexandria database", "space_group": "Fm-3m", "cell": {"a": 7.24}, "sites": [["Ni", "24e", 0.2568, 0, 0], ["Cu", "8c", 0.25, 0.25, 0.25], ["N", "4a", 0, 0, 0]]}}, "notes_on_the_results": {"notes": ["The relaxed crystal is itself among the listed phases, one from Alexandria.", "No lower state came from starting with parallel or opposed spins."]}, "run_times": {"relaxation_and_ground_state": ["The learned potential PET-OMat, first guess at the structure, which DFT may not use (9 atoms): 7 s on 4 vCPUs (AMD EPYC).", "r²SCAN single point, 8 runs (9 atoms): from 6 s (8×8×8 k-mesh, light settings) to 20 s (8×8×8 k-mesh, spin-polarised, light settings) on 4 vCPUs (AMD EPYC), summing to 89 s.", "r²SCAN single point, 3 runs (18 atoms, 256 k-points, spin-polarised, light settings): 8 to 11 s each on 16 vCPUs (AMD EPYC), summing to 30 s.", "r²SCAN relaxation (9 atoms, 432 k-points, 5 steps): 9 s on 4 vCPUs (AMD EPYC).", "r²SCAN single point with band energies (9 atoms, 8×8×8 k-mesh, bands at 96 k-points): 13 s on 4 vCPUs (AMD EPYC).", "Together these used 16 vCPU-minutes."]}}